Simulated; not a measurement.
{"formula": "Ba2RuF8", "space_group": "C2/m", "property": "infrared spectrum", "method": {"name": "r²SCAN, from the harmonic vibrations at Γ and the Born charges, with those charges from Berry phases, and with the electronic permittivity in HSE06", "program": "dft", "known_error": "In our tests of r²SCAN on 200 measured infrared and Raman lines of 41 crystals, half of the frequencies were within 1.6% and nine in ten within 7%, soft ones worst, but no intensity was compared with a measurement; none of those tests was on a magnet."}, "notes": ["In our tests HSE06's electronic permittivity was 5% below the measured one in MnO, and 7 to 25% below PBEsol+U's in four oxides.", "By symmetry, the optical modes are 9Ag + 6Bg, seen in Raman spectra alone; and 6Au + 9Bu, seen in infrared spectra alone.", "Only a few kinds of bond are examined in naming a mode's motion, so it may also stretch others.", "The lines are at their harmonic, transverse frequencies. Stability away from Γ wasn't calculated. Intensities are areas, averaged over directions and for a mole of the formula as it's written. A relative one has the largest as 100, and is null where symmetry forbids the line. Brackets give the direction of the field that is absorbed. Only the main shares of the kinetic energy are given.", "The remaining notes are on the crystal's structure and ground state.", "r²SCAN can choose the wrong magnetic order, or give one to a crystal that really has none."], "caution": "Some of these results are doubtful; see the notes after them.", "structure": {"cell": {"a": 10.683, "b": 7.989, "c": 4.94, "beta": 110.08}, "sites": [["Ba", "4i", 0.3356, 0, 0.6385], ["Ru", "2a", 0, 0, 0], ["F", "4i", 0.1071, 0, 0.7702], ["F", "4i", 0.4097, 0, 0.1922], ["F", "8j", 0.1191, 0.1691, 0.2455]], "relaxed_in": "r²SCAN", "starting_structure": "a calculated one from the Alexandria database"}, "values": {"infrared_active_lines": 15, "strongest_line_cm-1": 623, "its_intensity_km_per_mol": 666, "total_intensity_km_per_mol": 2963, "highest_polar_longitudinal_frequency_cm-1": 687, "lines": [{"frequency_cm-1": 64, "symmetry": "Bg", "relative_intensity": null, "raman_active": true, "kinetic_energy": "F 96%", "motion": "turns RuF₆ groups"}, {"frequency_cm-1": 74, "symmetry": "Bu (⊥ b)", "relative_intensity": 6, "raman_active": false, "kinetic_energy": "F 40%, Ba 36%, Ru 24%", "motion": "shifts RuF₆ groups"}, {"frequency_cm-1": 80, "symmetry": "Ag", "relative_intensity": null, "raman_active": true, "kinetic_energy": "Ba 79%, F 21%"}, {"frequency_cm-1": 83, "symmetry": "Bg", "relative_intensity": null, "raman_active": true, "kinetic_energy": "F 92%"}, {"frequency_cm-1": 102, "symmetry": "Ag", "relative_intensity": null, "raman_active": true, "kinetic_energy": "F 82%, Ba 18%", "motion": "turns RuF₆ groups"}, {"frequency_cm-1": 104, "symmetry": "Au (∥ b)", "relative_intensity": 2, "raman_active": false, "kinetic_energy": "F 56%, Ru 25%, Ba 18%"}, {"frequency_cm-1": 109, "symmetry": "Bg", "relative_intensity": null, "raman_active": true, "kinetic_energy": "Ba 87%"}, {"frequency_cm-1": 120, "symmetry": "Bu (⊥ b)", "relative_intensity": 17, "raman_active": false, "kinetic_energy": "Ba 38%, F 36%, Ru 26%", "motion": "shifts RuF₆ groups"}, {"frequency_cm-1": 123, "symmetry": "Au (∥ b)", "relative_intensity": 26, "raman_active": false, "kinetic_energy": "F 73%, Ba 26%"}, {"frequency_cm-1": 136, "symmetry": "Ag", "relative_intensity": null, "raman_active": true, "kinetic_energy": "Ba 95%"}, {"frequency_cm-1": 160, "symmetry": "Bg", "relative_intensity": null, "raman_active": true, "kinetic_energy": "F 99%", "motion": "turns RuF₆ groups"}, {"frequency_cm-1": 195, "symmetry": "Au (∥ b)", "relative_intensity": 0, "raman_active": false, "kinetic_energy": "F 100%", "motion": "bends RuF₆ groups"}, {"frequency_cm-1": 204, "symmetry": "Bg", "relative_intensity": null, "raman_active": true, "kinetic_energy": "F 100%", "motion": "bends RuF₆ groups"}, {"frequency_cm-1": 220, "symmetry": "Au (∥ b)", "relative_intensity": 1, "raman_active": false, "kinetic_energy": "F 87%", "motion": "bends RuF₆ groups"}, {"frequency_cm-1": 222, "symmetry": "Bu (⊥ b)", "relative_intensity": 1, "raman_active": false, "kinetic_energy": "F 89%", "motion": "bends RuF₆ groups"}, {"frequency_cm-1": 227, "symmetry": "Ag", "relative_intensity": null, "raman_active": true, "kinetic_energy": "F 100%", "motion": "bends RuF₆ groups"}, {"frequency_cm-1": 229, "symmetry": "Ag", "relative_intensity": null, "raman_active": true, "kinetic_energy": "F 99%", "motion": "bends RuF₆ groups"}, {"frequency_cm-1": 243, "symmetry": "Bu (⊥ b)", "relative_intensity": 63, "raman_active": false, "kinetic_energy": "F 88%"}, {"frequency_cm-1": 248, "symmetry": "Bu (⊥ b)", "relative_intensity": 32, "raman_active": false, "kinetic_energy": "F 79%, Ru 17%", "motion": "bends RuF₆ groups"}, {"frequency_cm-1": 251, "symmetry": "Ag", "relative_intensity": null, "raman_active": true, "kinetic_energy": "F 98%"}, {"frequency_cm-1": 257, "symmetry": "Bu (⊥ b)", "relative_intensity": 16, "raman_active": false, "kinetic_energy": "F 86%", "motion": "bends RuF₆ groups"}, {"frequency_cm-1": 270, "symmetry": "Au (∥ b)", "relative_intensity": 0, "raman_active": false, "kinetic_energy": "F 89%", "motion": "bends RuF₆ groups"}, {"frequency_cm-1": 278, "symmetry": "Ag", "relative_intensity": null, "raman_active": true, "kinetic_energy": "F 95%"}, {"frequency_cm-1": 317, "symmetry": "Bu (⊥ b)", "relative_intensity": 3, "raman_active": false, "kinetic_energy": "F 88%", "motion": "bends RuF₆ groups"}, {"frequency_cm-1": 501, "symmetry": "Bg", "relative_intensity": null, "raman_active": true, "kinetic_energy": "F 100%", "motion": "stretches Ru–F antisymmetrically"}, {"frequency_cm-1": 508, "symmetry": "Bu (⊥ b)", "relative_intensity": 90, "raman_active": false, "kinetic_energy": "F 66%, Ru 34%", "motion": "stretches Ru–F antisymmetrically"}, {"frequency_cm-1": 512, "symmetry": "Au (∥ b)", "relative_intensity": 86, "raman_active": false, "kinetic_energy": "F 66%, Ru 34%", "motion": "stretches Ru–F antisymmetrically"}, {"frequency_cm-1": 516, "symmetry": "Ag", "relative_intensity": null, "raman_active": true, "kinetic_energy": "F 100%", "motion": "stretches Ru–F"}, {"frequency_cm-1": 623, "symmetry": "Bu (⊥ b)", "relative_intensity": 100, "raman_active": false, "kinetic_energy": "F 72%, Ru 28%", "motion": "stretches Ru–F antisymmetrically"}, {"frequency_cm-1": 628, "symmetry": "Ag", "relative_intensity": null, "raman_active": true, "kinetic_energy": "F 100%", "motion": "stretches Ru–F"}]}, "ground_state": {"method": "r²SCAN", "program": "dft", "energy_above_hull_meV_per_atom": 36, "magnetic_order": "antiferromagnetic", "kind_of_order_is_decided_in_this_method": false}, "notes_on_the_results": {"notes": ["The second strongest line, at 508 cm⁻¹, is 90% as strong as the strongest, so a small error could make them change places.", "The Born charges, as means over directions and each element's atoms, are 2.73 for Ba, 3.76 for Ru and −1.15 for F. A line's dipole needn't follow from the mean Born charges, since their principal values run from −2.27 to −0.41 for F.", "The remaining notes are on the crystal's structure and ground state.", "The magnetic order is undecided, since the lowest states are too close to rank with confidence.", "The gap depends on the order: in r²SCAN and on the same k-points, another state, with a net moment of 2.0 μB per formula unit, has a gap that is 0.07 eV narrower.", "Without a U, the gap in r²SCAN of a compound with moments on an open d shell can be several times too narrow.", "The ground state leaves out spin–orbit coupling, which is strong on Ru, and can change or remove the moments, and with them the order and any gap."]}, "run_times": {"this_property": ["r²SCAN finite-difference Γ-point phonons with their ground state (22 atoms, 60 k-points, spin-polarised): 14 min on 16 vCPUs (AMD EPYC).", "r²SCAN single point with Berry-phase polarisation, 21 runs (22 atoms, 6×6×6 k-mesh, spin-polarised): 38 s to 2.8 min each on 16 vCPUs (AMD EPYC), summing to 31 min.", "HSE06 single point (22 atoms, 18 k-points, spin-polarised): 51 s on 16 vCPUs (AMD EPYC).", "HSE06 DFPT permittivity and Born charges with their ground state (22 atoms, 18 k-points, further k-points of its own for the field's response, spin-polarised): 4.2 min on 32 vCPUs (AMD EPYC).", "Together these used 14 vCPU-hours."]}}